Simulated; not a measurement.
{"formula": "As4S3", "space_group": "Pnma", "property": "the elastic constants, and the bulk, shear and Young's moduli", "method": {"name": "small strains, starting from the crystal as relaxed in r²SCAN", "program": "our DFT code", "run_in": "r²SCAN", "as_run": ["Our DFT code strained the relaxed crystal, in r²SCAN."], "in_general": "The cell is strained slightly along each independent direction, its atoms are relaxed, and the elastic constants are read from the stresses, in the ground state's own method and magnetic order. The moduli are Hill's means for a dense polycrystal at 0 K. They say how a perfect crystal gives at first, and nothing of when it yields or breaks. Our DFT code, VASP or ABINIT gives the forces and stresses, and our own scripts fit the constants to them. Outside our DFT code they also relax the atoms, and they correct VASP's stress for its cutoff.", "caveats": ["The moduli of chains, molecules or separate atoms can depend strongly on how dispersion forces are treated. In our tests on seven such crystals, rVV10 multiplied r²SCAN's bulk modulus by 1.0 to 2.1, most in a noble gas and least in those with hydrogen bonds.", "Another known form has the same space group, so a measurement may be of that."]}, "notes": ["Our DFT code strained the relaxed crystal, in r²SCAN.", "The moduli of chains, molecules or separate atoms can depend strongly on how dispersion forces are treated. In our tests on seven such crystals, rVV10 multiplied r²SCAN's bulk modulus by 1.0 to 2.1, most in a noble gas and least in those with hydrogen bonds."], "values": {"bulk_modulus_in_GPa": 6, "shear_modulus_in_GPa": 3, "Young's_modulus_in_GPa": 8}, "structure": {"cell": {"a": 9.406, "b": 8.264, "c": 10.514}, "sites": [["As", "4c", 0.0111, 0.25, 0.074], ["As", "4c", 0.1605, 0.25, 0.5547], ["As", "8d", 0.1535, 0.5988, 0.7839], ["S", "4c", 0.3923, 0.25, 0.6079], ["S", "8d", 0.1665, 0.0457, 0.4136]], "relaxed_in": "r²SCAN", "starting_structure": "a measured one from the Crystallography Open Database"}, "notes_on_the_results": {"notes": ["Elastic constants in GPa (atoms relaxed under strains of about 1%, x along a and y in the plane of a and b): C₁₁ = 10.7, C₁₂ = 4.2, C₁₃ = 4.0, C₂₂ = 7.7, C₂₃ = 5.3, C₃₃ = 8.0, C₄₄ = 4.5, C₅₅ = 5.0, C₆₆ = 4.1.", "A polycrystal, by Hill's mean: bulk modulus 5.9 GPa, shear modulus 3.2 GPa, Young's modulus 8.1 GPa, Poisson's ratio 0.27."]}, "run_times": {"this_calculation": ["Our DFT code, r²SCAN relaxation in a fixed cell for the elastic constants, 7 runs (28 atoms, 24 k-points): from 8 s (1 step) to 1.7 min (6 steps) on 16 vCPUs, summing to 5.5 min."]}}